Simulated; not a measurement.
{"formula": "CaAg4Zn", "space_group": "Pmma", "property": "Bader charges", "method": {"name": "r²SCAN, with Bader's analysis of the density", "program": "our DFT code", "known_error": "In our tests on over 100 crystals, our DFT code's and VASP's mean charges of an element differed by 0.01 e in the median, and by about 0.3 e at most, in perchlorates, where our DFT code's match a calculation with all the electrons."}, "notes": ["Sites are numbered by element in the order of the structure's list, and are given only where an element's atoms differ by 0.05 e or more.", "A Bader charge is not an oxidation state: in a salt it's usually smaller, and in an alloy it also counts how the atoms share the space.", "Our own script averages the atoms' charges, and gives any maximum of the density on a bond between two like atoms of a non-metal or metalloid to those atoms.", "Electrons between the atoms, as in an electride, count as an atom's unless the density has a maximum there."], "structure": {"cell": {"a": 7.994, "b": 4.051, "c": 7.276}, "sites": [["Ca", "2e", 0.25, 0, 0.3817], ["Ag", "2a", 0, 0, 0], ["Ag", "2f", 0.25, 0.5, 0.0495], ["Ag", "4j", 0.0521, 0.5, 0.6912], ["Zn", "2e", 0.25, 0, 0.7841]], "relaxed_in": "r²SCAN", "starting_structure": "a calculated one from the Alexandria database"}, "values": {"mean_charges_e": {"Ca": 1.42, "Ag": -0.38, "Zn": 0.12}, "charges_of_unlike_sites_e": {"Ag1": -0.24, "Ag2": -0.28, "Ag3": -0.51}, "mean_basin_volumes_Å3": {"Ca": 14.5, "Ag": 22.2, "Zn": 14.5}}, "ground_state": {"method": "r²SCAN", "program": "our DFT code", "energy_above_hull_meV_per_atom": 68, "magnetic_order": "none"}, "run_times": {"this_property": ["Our DFT code, r²SCAN single point with Bader charges (12 atoms, 360 k-points): 63 s on 4 vCPUs (Intel Xeon)."]}}